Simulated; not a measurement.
{"formula": "LaMnSiN", "space_group": "P4/nmm", "property": "magnetic moments under pressure", "method": {"name": "r²SCAN, from cells of slightly less and more volume with the shape and atoms relaxed, at 0 K", "program": "dft", "known_error": "In our tests of r²SCAN on three strongly magnetic metals, the net moment's fall with pressure was within 12% of the measured one in two of them, but three times too small in YFe₂, and in 29 crystals whose d ln m/d ln V was 1 or more, another meta-GGA found no magnetic order in half, and typically differed by a factor of two in the rest."}, "notes": ["The remaining notes are on the crystal's structure and ground state.", "r²SCAN can give a metal moments that are too large, or that the real one lacks, and can choose the wrong order."], "caution": "The crystal's structure or ground state is in some doubt; see the notes after the results.", "values": {"log_moment_slope_with_log_volume": 1.99, "hydrostatic_bulk_modulus_GPa": 105}, "structure": {"origin_choice": 2, "cell": {"a": 3.852, "c": 8.732}, "sites": [["La", "2c", 0.25, 0.25, 0.3454], ["Mn", "2a", 0.75, 0.25, 0], ["Si", "2c", 0.25, 0.25, 0.8321], ["N", "2c", 0.25, 0.25, 0.6293]], "relaxed_in": "r²SCAN", "starting_structure": "a guess, made by putting other elements into another crystal's structure, and relaxing or resizing it with learned potentials"}, "ground_state": {"method": "r²SCAN", "program": "dft", "energy_above_hull_meV_per_atom": 28, "magnetic_order": "antiferromagnetic"}, "notes_on_the_results": {"notes": ["With 2% less and more volume (steps of 0.02 in ln V), and the shape and atoms relaxed, in the same magnetic order, the pressure changes by +2.24 and −1.95 GPa, which is a bulk modulus of 105 GPa. Each 1% of volume changes a by 0.39% and c by 0.21%.", "The integral of the spin density's size, which is 0.84 μB per atom, changes by −3.91% when squeezed and by +4.05% when stretched, so d ln m/d ln V is 1.99.", "The remaining notes are on the crystal's structure and ground state.", "In its magnetic order, a distortion strains the crystal by up to 1.9% and shifts atoms by up to 0.09 Å, which is averaged out in the structure that is given.", "The ground state's bands, in r²SCAN, touch or overlap only slightly, and that functional can close a real gap."]}, "run_times": {"this_property": ["r²SCAN relaxation in a fixed cell, 9 runs (16 atoms, 360 k-points, spin-polarised): from 27 s (2 steps) to 3.2 min (5 steps) on 16 vCPUs, summing to 10 min."]}}